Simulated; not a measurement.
{"formula": "MgSc2S4", "space_group": "Fd-3m", "property": "point defect", "of": {"defect": "S vacancy"}, "method": {"name": "HSE06 supercell at one k-point, with the atoms held where r²SCAN left them after a search in PBEsol, and corrected for its size", "program": "VASP 6.6.1, with our DFT code for the band gap and the permittivities, and pydefect 0.10.1 for the correction", "known_error": "Seven anion vacancies' levels were 0.5 eV from measured ones on average."}, "notes": ["Charges from +2 to 0 were calculated, in a supercell of 56 atoms whose images lie 10.7 Å apart. There, at one mean-value k-point, away from Γ, VASP relaxed seven defect structures with PBEsol, and then, with r²SCAN, the best at each charge that the defect held. A relaxation stops, often at its first step in the second functional, once it is predicted to gain under 4 meV more in the first or 8 meV in the second, and that gain is counted. One that runs out of steps may have up to 50 meV left. The size correction (after Kumagai and Oba) uses a static permittivity of 13.9.", "Only the nearest neighbours are listed, so longer bonds may be left out.", "The remaining notes are on the crystal's structure and ground state.", "The gap in r²SCAN is typically 20 to 30% too narrow, by our tests."], "caution": "Some of these results are doubtful; see the notes after them.", "structure": {"origin_choice": 2, "cell": {"a": 10.663}, "sites": [["Mg", "8a", 0.125, 0.125, 0.125], ["Sc", "16d", 0.5, 0.5, 0.5], ["S", "32e", 0.2577, 0.2577, 0.2577]], "relaxed_in": "r²SCAN", "starting_structure": "a measured one from the Crystallography Open Database"}, "values": {"host_band_gap_eV": 2.63, "stable_charges": [2, 0], "further_charges_may_be_stable": true, "transition_levels": [{"charges": "+2/0", "above_valence_band_eV": 2.34, "below_conduction_band_eV": 0.29}]}, "ground_state": {"method": "r²SCAN", "program": "our DFT code", "energy_above_hull_meV_per_atom": 0, "magnetic_order": "none"}, "notes_on_the_results": {"notes": ["VASP then ran HSE06 on three of the defect's structures and on the perfect cell, with the atoms held. Those are the states that were stable in r²SCAN or might become so, and the hybrid hasn't tested any other charge. The valence-band top is the perfect cell's highest level, moved by r²SCAN's step from its k-point to the true top, and the gap of 2.6 eV is HSE06's by our DFT code.", "As the Fermi level rises through the gap, the defect's charge goes from +2 to 0. (+2/0) lies 2.34 eV above the valence-band top and 0.29 eV below the conduction-band bottom. It takes more than one electron at once, but there the charge +1 lies 0.08 eV higher, so near that a negative U isn't shown. No negative state was found to be stable in the gap.", "Counting from the valence-band top, the study from r²SCAN's energies, in the same gap, has (+2/0) at 2.30 eV.", "At a charge of +2, one Mg atom nearby moves 1.6 Å away from the site, and then has 3 S at 2.47 Å. At a charge of 0, its nearest Mg (at first 2.45 Å away) moves about 0.55 Å inwards, and its 3 nearest Sc (at first 2.59 Å away) move by under 0.05 Å on average.", "No run was made at a negative charge, since the search stops where PBEsol shows no level of the defect's own for more electrons, so such a state isn't ruled out.", "HSE06 often makes so wide a gap too narrow, by a few tenths of an eV or, in the widest, by over 2 eV, so levels may lie further from one edge or both than is given, and one just inside the true gap may be missed."]}, "run_times": {"this_property": ["Our DFT code, r²SCAN single point (14 atoms, 3×3×3 k-mesh): 5 s on 4 vCPUs (AMD EPYC).", "Our DFT code, HSE06 single point (14 atoms, 3×3×3 k-mesh): 14 s on 16 vCPUs (AMD EPYC).", "Our DFT code, r²SCAN single point with band energies (14 atoms, 4×4×4 k-mesh, bands at 4 k-points): 10 s on 4 vCPUs (AMD EPYC).", "Our DFT code, r²SCAN DFPT Γ-point phonons, permittivity and Born charges with their ground state (14 atoms, 4×4×4 k-mesh, further k-points of its own for the field's response): 40 s on 16 vCPUs (AMD EPYC).", "pydefect, finite-size charge corrections, 8 runs: 2 to 3 s each on 4 vCPUs, summing to 18 s.", "Its runs, timed or not, include those on the perfect crystal, and the semilocal search for the defect's structures."]}}